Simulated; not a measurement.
{"formula": "CsAgTe2", "space_group": "C2/m", "property": "Bader charges", "method": {"name": "r²SCAN+rVV10, with Bader's analysis of the density", "program": "our DFT code", "known_error": "In our tests on over 100 crystals, our DFT code's and VASP's mean charges of an element differed by 0.01 e in the median, and by about 0.3 e at most, in perchlorates, where our DFT code's match a calculation with all the electrons."}, "notes": ["A Bader charge is not an oxidation state: in a salt it's usually smaller, and in an alloy it also counts how the atoms share the space.", "Our own script averages the atoms' charges, and gives any maximum of the density on a bond between two like atoms of a non-metal or metalloid to those atoms.", "The values leave out spin–orbit coupling.", "The remaining notes are on the crystal's structure and ground state.", "r²SCAN+rVV10 puts Cu's and Ag's filled d levels too high, so such a compound's gap is typically 0.6 to 1.1 eV too narrow, and can close.", "With spin–orbit coupling a gap in r²SCAN+rVV10 is usually too narrow, so it needn't be nearer the real one than the gap without."], "structure": {"cell": {"a": 10.73, "b": 7.267, "c": 7.527, "beta": 96.12}, "sites": [["Cs", "4i", 0.2197, 0, 0.6982], ["Ag", "4g", 0, 0.2998, 0], ["Te", "4i", 0.1319, 0, 0.179], ["Te", "4i", 0.3929, 0, 0.2716]], "relaxed_in": "r²SCAN+rVV10", "starting_structure": "a calculated one from the Alexandria database"}, "values": {"mean_charges_e": {"Cs": 0.77, "Ag": 0.08, "Te": -0.43}, "mean_basin_volumes_Å3": {"Cs": 38.1, "Ag": 23.1, "Te": 42.3}}, "ground_state": {"method": "r²SCAN+rVV10", "program": "our DFT code", "energy_above_hull_meV_per_atom": 20, "magnetic_order": "none"}, "run_times": {"this_property": ["Our DFT code, r²SCAN+rVV10 single point with Bader charges (8 atoms, 144 k-points): 56 s on 4 vCPUs (Intel Xeon)."]}}